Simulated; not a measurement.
{"formula": "Sr2LaTa3O11", "space_group": "Immm", "property": "surface energy and band edges", "of": {"face": "(0 0 1)", "termination": "Sr, with 2 O at 0.19 Å beneath it as cut"}, "method": {"name": "r²SCAN on a slab, with HSE06 for the band edges that are marked so", "program": "dft", "known_error": "In our tests on ten faces, ionisation energies were on average 0.4 eV off in HSE06 and 0.8 in r²SCAN, and up to 1.1 and 1.7 too low (MgO), and seven faces' affinities 0.3 and 0.4 eV off on average, and up to 0.9 and 1.2; the surface energy is untested."}, "notes": ["The band edges are the crystal's own, and leave out the face's states in the gap.", "The cut breaks 17.7 Sr–O (2.58 Å) bonds per nm², for the two new faces together.", "The slab is bare and stoichiometric. A learned potential (PET-OMat) chose its cut and starting positions, from which r²SCAN relaxed it, with its middle held. A reconstruction may have been missed.", "The values leave out spin–orbit coupling.", "The remaining notes are on the crystal's structure and ground state.", "In a wide-gap oxide of Ti, V, Nb, Ta, Mo or W, the gap in r²SCAN is typically 0 to 15% below the measured edge of absorption, by our tests."], "values": {"surface_energy_J_per_m2": 0.58, "ionisation_energy_eV": 6.73, "electron_affinity_eV": 3.14, "ionisation_energy_hse06_eV": 7.5, "electron_affinity_hse06_eV": 2.92, "gap_at_face_eV": 3.44, "filled_surface_states_above_valence_top_eV": 0.14, "tensile_surface_stress_averaged_over_directions_N_per_m": 0.2, "outer_atoms_move_out_from_slab_middle_A": {"Sr": -0.69}}, "structure": {"cell": {"a": 3.956, "b": 5.705, "c": 21.598}, "sites": [["Sr", "4i", 0, 0, 0.2962], ["La", "2b", 0, 0.5, 0.5], ["Ta", "2d", 0.5, 0, 0.5], ["Ta", "4i", 0, 0, 0.1356], ["O", "2c", 0.5, 0.5, 0], ["O", "4j", 0.5, 0, 0.1207], ["O", "8l", 0, 0.2366, 0.0596], ["O", "8l", 0, 0.2376, 0.1948]], "relaxed_in": "r²SCAN", "starting_structure": "a calculated one from the Materials Project", "slab": {"atoms": 34, "thickness_A": 21.6, "surface_cell": {"a": 3.96, "b": 5.7, "gamma": 90.0}}}, "ground_state": {"method": "r²SCAN", "program": "dft", "energy_above_hull_meV_per_atom": 24, "magnetic_order": "none"}, "run_times": {"this_property": ["The learned potential PET-OMat, first guess at the structure, which DFT may not use (17 atoms): 8 s on 4 vCPUs (Intel Xeon).", "The learned potential PET-OMat, screening and relaxations of candidate slabs, 4 runs: from 2.7 min (at most 128 atoms, 1 face) to 16 min (at most 128 atoms, 13 faces) on 16 vCPUs, summing to 31 min.", "r²SCAN relaxation in a fixed cell (17 atoms, 15 k-points, cell with vacuum, 5 steps): 13 s on 4 vCPUs (AMD EPYC).", "r²SCAN relaxation in a fixed cell, 5 runs (cell with vacuum): from 13 s (34 atoms, 15 k-points, 4 steps) to 1.7 min (153 atoms, 3 k-points, 9 steps) on 16 vCPUs (AMD EPYC), summing to 4.8 min.", "r²SCAN single point, 6 runs: from 11 s (17 atoms, 12 k-points, cell with vacuum) to 52 s (34 atoms, 24 k-points, cell with vacuum) on 4 vCPUs (AMD EPYC), summing to 2.4 min.", "r²SCAN single point, 6 runs (cell with vacuum): from 19 s (68 atoms, 4 k-points) to 81 s (153 atoms, 4 k-points) on 16 vCPUs (AMD EPYC), summing to 3.8 min.", "r²SCAN single point with band energies, 3 runs (cell with vacuum): from 24 s (34 atoms, 24 k-points, bands at 33 k-points) to 2.9 min (153 atoms, 4 k-points, bands at 13 k-points) on 16 vCPUs (AMD EPYC), summing to 4.8 min.", "r²SCAN single point with band energies, 2 runs (17 atoms, bands at 1 k-point): 7 s (25 k-points) and 10 s (36 k-points) on 4 vCPUs (AMD EPYC).", "HSE06 single point with band energies (17 atoms, 25 k-points, bands at 7 k-points): 16 s on 16 vCPUs (AMD EPYC).", "HSE06 single point, 2 runs (cell with vacuum): 68 s (17 atoms, 12 k-points) and 27 min (68 atoms, 4 k-points) on 16 vCPUs (AMD EPYC).", "HSE06 single point (102 atoms, 3 k-points, cell with vacuum): 34 min on 32 vCPUs (AMD EPYC).", "Together these used 38 vCPU-hours.", "These runs were for 3 cuts of its faces together."]}}